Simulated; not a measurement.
{"formula": "CrF5", "space_group": "Pbcm", "property": "electronic permittivity and Born charges", "method": {"name": "HSE06 perturbation theory, with the ions held, on the structure from r²SCAN+U+rVV10 (U = 1 eV on Cr), in its magnetic order", "program": "dft", "known_error": "In our tests of HSE06 on 15 magnetic insulators, beside four in which it gave no value or didn't finish, the electronic permittivity was typically 6% from the measured one, and no crystal's mean error was much over 10%, except in two compounds of Eu, whose values were 20 and 51% too high, but no tested crystal was made of layers or chains."}, "notes": ["The indices and the reflectance, at normal incidence, hold well below the gap and above the vibrations, and the polarisability is by Clausius and Mossotti's relation. A single permittivity is a mean over directions, and the single index and the reflectance follow from the mean electronic permittivity. The principal indices are listed lowest first, and the birefringence is their spread.", "Tensors have x along a and y in the plane of a and b, and a Born tensor is that of the atom at its site's listed position, with a row for each direction of the field. An element's sites are numbered in the structure's order.", "The structure's stability wasn't tested in HSE06.", "The remaining notes are on the crystal's structure and ground state.", "In our tests on five chlorides and bromides, the gap in r²SCAN with a U was up to 1.5 eV too narrow. We have tested no fluoride, whose gap may be several eV too narrow.", "r²SCAN+U+rVV10 can choose the wrong magnetic order, or give one to a crystal that really has none."], "caution": "Some of these results are doubtful; see the notes after them.", "structure": {"cell": {"a": 7.477, "b": 7.506, "c": 5.501}, "sites": [["Cr", "4d", 0.2409, 0.0885, 0.25], ["F", "4c", 0.1511, 0.25, 0], ["F", "4d", 0.0245, 0.0216, 0.25], ["F", "4d", 0.4194, 0.2278, 0.25], ["F", "8e", 0.3141, 0.5507, 0.5254]], "relaxed_in": "r²SCAN+U+rVV10 (U = 1 eV on Cr)", "starting_structure": "a calculated one from the Materials Project"}, "values": {"electronic_permittivity": 2.53, "refractive_index": 1.59, "principal_refractive_indices": [1.575, 1.578, 1.615], "birefringence": 0.04, "reflectance_below_the_gap": 0.052, "electronic_polarisability_Å3_per_formula_unit": 6.21, "electronic_permittivity_tensor": [[2.48, 0, 0], [0, 2.49, 0], [0, 0, 2.61]], "born_charges_e": [{"site": "Cr", "mean": 4.37, "tensor": [[4.0, 0.19, 0], [-0.07, 4.28, 0], [0, 0, 4.83]]}, {"site": "F1", "mean": -1.23, "tensor": [[-0.51, 0, 0], [0, -1.34, 1.05], [0, 1.22, -1.85]]}, {"site": "F2", "mean": -0.81, "tensor": [[-1.48, -0.43, 0], [-0.5, -0.52, 0], [0, 0, -0.45]]}, {"site": "F3", "mean": -0.72, "tensor": [[-0.99, -0.53, 0], [-0.51, -0.75, 0], [0, 0, -0.43]]}, {"site": "F4", "mean": -0.8, "tensor": [[-0.51, -0.24, 0.27], [-0.27, -0.84, 0.56], [0.33, 0.59, -1.05]]}]}, "ground_state": {"method": "r²SCAN+U+rVV10", "program": "dft", "energy_above_hull_meV_per_atom": 0, "magnetic_order": "antiferromagnetic"}, "notes_on_the_results": {"notes": ["Where the gap without exact exchange is narrow or closed, as it is here, HSE06's electronic permittivity can be far off."]}, "run_times": {"this_property": ["HSE06 single point (24 atoms, 24 k-points, spin-polarised): 6.7 min on 16 vCPUs (AMD EPYC).", "HSE06 DFPT permittivity and Born charges with their ground state (24 atoms, 24 k-points, spin-polarised): 25 min on 32 vCPUs (AMD EPYC).", "Together these used 15 vCPU-hours."]}}